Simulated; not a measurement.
{"formula": "Rb2GdTbS4", "space_group": "P-3m1", "property": "relaxed structure and formation energy", "method": {"name": "r²SCAN+rVV10", "program": "our DFT code"}, "notes": ["A learned potential took the relaxation's first steps, and DFT finished it. No distortion of lower symmetry was looked for, except any that an order of spins or orbitals brings, so the crystal may be unstable against one.", "The hull is built from a list of measured and predicted phases of these elements, in the same method. Most of those were relaxed by a learned potential and then loosely by DFT, which in a few left the potential's cell as it was.", "A label such as S1 counts that element's sites, in the structure's order.", "Our list of phases has no other structure of this formula, so none was compared.", "Tb is calculated as trivalent, with its 4f electrons held in the core, so their moment and levels are left out. Its PAW file is pslibrary's, regenerated with an added f projector that was set by agreement with VASP.", "Holding 4f in the core leaves false steps in formation energy from one lanthanide to the next. The energy above the hull mostly cancels these steps. A frozen 4f shell overstates the lanthanides' contraction. In our r²SCAN tests against measured cells, insulators' volumes were typically 2% too large with Pr or Nd and 1 to 2% too small with Dy to Tm, against 0.5% too large with Y, La or Lu.", "Its gap is called direct or indirect in the zone of the magnetic cell, which is twice as large as the crystal's primitive cell and folds its bands.", "The gap in r²SCAN+rVV10 is usually too narrow, but the 4f levels that are left out, above all Pr's and Tb's, can really lie inside a wide gap, and make the real one narrower still.", "r²SCAN+rVV10 can choose the wrong magnetic order, or give one to a crystal that really has none."], "values": {"formation_energy_eV_per_atom": -2.158, "energy_above_hull_meV_per_atom": 1, "band_gap_eV": 2.66, "gap_is_direct": true, "least_direct_gap_eV": 2.66, "density_g_per_cm3": 4.67, "volume_Å3_per_atom": 27.32, "magnetic_order_without_the_4f_moments_of_Tb": "antiferromagnetic", "kind_of_order_is_decided_in_this_method": true, "net_moment_without_the_4f_moments_of_Tb_μB_per_formula_unit": 0.0, "dimensions_of_bonding": 3, "is_polar": false, "nearest_neighbours_Å": {"Tb–S": 2.78, "Gd–S": 2.79, "Rb–S": 3.3}, "neighbours": {"Rb": "6 S at 3.30 Å [RbS₆ trigonal prism]", "Gd": "6 S at 2.79 Å [GdS₆ octahedron, angles 86 to 94°]", "Tb": "6 S at 2.78 Å [TbS₆ octahedron, angles 86 to 94°]", "S1": "3 Tb at 2.78 Å and 3 Rb at 3.30 Å", "S2": "3 Gd at 2.79 Å and 3 Rb at 3.30 Å"}, "lowest_mixture_of_other_formulas": [{"formula": "RbGdS2", "space_group": "R-3m", "share_of_atoms": 0.5, "formation_energy_eV_per_atom": -2.139, "structure_is_from": "the Materials Project"}, {"formula": "RbTbS2", "space_group": "R-3m", "share_of_atoms": 0.5, "formation_energy_eV_per_atom": -2.179, "structure_is_from": "the Materials Project"}], "energy_above_that_mixture_meV_per_atom": 1}, "structure": {"cell": {"a": 4.069, "c": 15.245}, "sites": [["Rb", "2d", "1/3", "2/3", 0.2506], ["Gd", "1a", 0, 0, 0], ["Tb", "1b", 0, 0, 0.5], ["S", "2d", "1/3", "2/3", 0.5969], ["S", "2d", "1/3", "2/3", 0.9018]], "relaxed_in": "r²SCAN+rVV10", "before_relaxation": {"source": "a calculated one from the Open Quantum Materials Database", "space_group": "P-3m1", "cell": {"a": 4.094, "c": 15.413}, "sites": [["Rb", "2d", "1/3", "2/3", 0.25], ["Gd", "1a", 0, 0, 0], ["Tb", "1b", 0, 0, 0.5], ["S", "2d", "1/3", "2/3", 0.5965], ["S", "2d", "1/3", "2/3", 0.9033]]}}, "notes_on_the_results": {"notes": ["Through its 6 S, Gd shares edges with 6 Gd. Through its 6 S, Tb shares edges with 6 Tb. That count leaves out Rb.", "The formation energy is relative to bcc Rb, ferromagnetic hcp Gd, hcp Tb (taken without spin, though weak 5d moments would lower that metal by about 20 meV per atom in r²SCAN with 4f frozen) and orthorhombic S₈."], "on_the_method": {"known_error": "On compounds with a large volume per atom in our tests, it missed measured formation enthalpies by 0.06 eV per atom and volumes by 1.7% on average. Its competing phases and elements may have used any of our builds. Put on one zero, their energies agreed within 0.13 meV per atom in nine of ten, but about one magnetic run in fifty ended in another state."}}, "run_times": {"relaxation_and_ground_state": ["The learned potential PET-OMat, first guess at the structure, which DFT may not use (8 atoms): 12 s on 4 vCPUs (AMD EPYC).", "Our DFT code, r²SCAN+rVV10 single point, 8 runs (spin-polarised): from 8 s (8 atoms, 72 k-points, light settings) to 19 s (8 atoms, 72 k-points) on 4 vCPUs (Intel Xeon), summing to 1.8 min.", "Our DFT code, r²SCAN+rVV10 single point, 4 runs (spin-polarised): from 7 s (8 atoms, 300 k-points) to 24 s (16 atoms, 150 k-points) on 16 vCPUs (Intel Xeon), summing to 60 s.", "Our DFT code, r²SCAN+rVV10 relaxation (8 atoms, 72 k-points, spin-polarised, 4 steps): 11 s on 16 vCPUs (Intel Xeon).", "Our DFT code, r²SCAN+rVV10 single point with band energies, 2 runs (16 atoms, 150 k-points, spin-polarised): 35 s (bands at 19 k-points) and 51 s (bands at 54 k-points) on 16 vCPUs (Intel Xeon).", "Together these used 50 vCPU-minutes."]}}